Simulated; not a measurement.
{"formula": "ZrTe4Cl6", "space_group": "P-1", "property": "relaxed structure and formation energy", "method": {"name": "r²SCAN+rVV10", "program": "dft", "known_error": "On crystals of molecules or chains in our tests, it missed measured formation enthalpies by 0.07 eV per atom and volumes by 3% on average. Its competing phases and elements may have used any of our builds. Put on one zero, their energies agreed within 0.13 meV per atom in nine of ten, but about one magnetic run in fifty ended in another state."}, "notes": ["A learned potential took the relaxation's first steps, and DFT finished it. No distortion of lower symmetry was looked for, except any that an order of spins or orbitals brings, so the crystal may be unstable against one.", "The values with spin–orbit coupling rest on a further run, with no atom moved. All the others leave it out.", "The hull is built from a list of measured and predicted phases of these elements, in the same method. Most of those were relaxed by a learned potential and then loosely by DFT, which in a few left the potential's cell as it was.", "In our tests the cohesive energies of 22 transition metals missed by 0.4 eV per atom on average, and a compound carries its elements' errors in proportion.", "The cohesive energy is relative to free atoms, and not to free molecules.", "A label such as Te1 counts that element's sites, in the structure's order."], "caution": "Some of these results are doubtful; see the notes after them.", "values": {"formation_energy_eV_per_atom": -1.17, "energy_above_hull_meV_per_atom": 8, "cohesive_energy_eV_per_atom": 3.34, "band_gap_eV": 0.87, "gap_is_direct": true, "least_direct_gap_eV": 0.87, "density_g_per_cm3": 3.84, "volume_Å3_per_atom": 32.01, "magnetic_order": "none", "formation_energy_with_spin_orbit_eV_per_atom": -1.173, "band_gap_with_spin_orbit_eV": 0.91, "least_direct_gap_with_spin_orbit_eV": 0.91, "dimensions_of_bonding": 0, "is_polar": false, "nearest_neighbours_Å": {"Zr–Cl": 2.45, "Te–Te": 2.7}, "neighbours": {"Zr": "6 Cl (2 at 2.45, 2 at 2.48 and 2 at 2.49 Å) [ZrCl₆ octahedron]", "Te1": "2 Te at 2.70 Å (91° apart)", "Te2": "2 Te at 2.70 Å (89° apart)", "Cl1": "1 Zr at 2.49 Å", "Cl2": "1 Zr at 2.45 Å", "Cl3": "1 Zr at 2.48 Å"}, "lowest_mixture_of_other_formulas": [{"formula": "ZrTe2Cl5", "space_group": "C2/m", "share_of_atoms": 0.727, "formation_energy_eV_per_atom": -1.489, "structure_is_by_analogy": true}, {"formula": "Te3Cl2", "space_group": "P2_1/c", "share_of_atoms": 0.227, "formation_energy_eV_per_atom": -0.421, "structure_is_from": "the Materials Project"}, {"formula": "Te", "share_of_atoms": 0.045}], "energy_above_that_mixture_meV_per_atom": 8}, "structure": {"cell": {"a": 6.741, "b": 7.246, "c": 7.792, "alpha": 81.72, "beta": 75.76, "gamma": 73.26}, "sites": [["Zr", "1a", 0, 0, 0], ["Te", "2i", 0.3044, 0.4128, 0.4161], ["Te", "2i", 0.4879, 0.31, 0.6995], ["Cl", "2i", 0.2042, 0.0319, 0.6886], ["Cl", "2i", 0.2383, 0.1309, 0.1101], ["Cl", "2i", 0.227, 0.6663, 0.0388]], "relaxed_in": "r²SCAN+rVV10", "before_relaxation": {"source": "a calculated one from the Open Quantum Materials Database", "space_group": "P-1", "cell": {"a": 6.993, "b": 7.635, "c": 7.694, "alpha": 79.53, "beta": 76.33, "gamma": 74.62}, "sites": [["Zr", "1a", 0, 0, 0], ["Te", "2i", 0.3026, 0.4291, 0.4114], ["Te", "2i", 0.4877, 0.3029, 0.6991], ["Cl", "2i", 0.1945, 0.0587, 0.685], ["Cl", "2i", 0.2262, 0.1254, 0.12], ["Cl", "2i", 0.2276, 0.6864, 0.0335]]}}, "notes_on_the_results": {"notes": ["The strongest bonds, judged by their lengths, form separate ZrCl₆ and Te₄ groups, and the shortest contact between those is Te–Cl at 3.17 Å.", "The formation energy is relative to ω-Zr (lower in r²SCAN+rVV10 than its usual form), trigonal Te and Cl₂ molecules.", "Another structure of this formula, one built by analogy with a form of HfTe₄Cl₆, in space group P-1 too, lies 4 meV per atom below the crystal, which counts as a tie, and its volume is about 4% smaller.", "No moments survive from a start with parallel spins.", "The band gap is direct, at the zone-boundary point k = (0.5, 0, 0). Here k is in the reciprocal axes of the conventional cell.", "In our tests on crystals of molecules, so narrow a gap in r²SCAN+rVV10 was typically 25 to 40% narrower than HSE06's."]}, "run_times": {"relaxation_and_ground_state": ["The learned potential PET-MAD, first guess at the structure, which DFT may not use (11 atoms): 13 s on 4 vCPUs (Intel Xeon).", "r²SCAN+rVV10 single point (11 atoms, 36 k-points, spin-polarised): 8 s on 16 vCPUs (Intel Xeon).", "r²SCAN+rVV10 single point (11 atoms, 36 k-points): 20 s on 4 vCPUs (Intel Xeon).", "r²SCAN+rVV10 relaxation, 2 runs (11 atoms): 14 s (120 k-points, 2 steps) and 36 s (60 k-points, 14 steps) on 16 vCPUs (Intel Xeon).", "r²SCAN+rVV10 single point with band energies, 2 runs (11 atoms, 80 k-points): 14 s (bands at 24 k-points) and 16 s (bands at 239 k-points) on 16 vCPUs (Intel Xeon).", "r²SCAN+rVV10+SOC single point with band energies (11 atoms, 36 k-points, bands at 13 k-points): 18 s on 16 vCPUs (Intel Xeon).", "Together these used 30 vCPU-minutes."]}}